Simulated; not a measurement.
{"material": "amorphous Ti₀.₈Ca₀.₂O₁.₈ on GaN", "family": "amorphous insulators on GaN and silicon carbide", "design": {"channel": "GaN", "host": "Ti", "guest": "Ca", "share": 0.2, "nitrogen": 0}, "what": "one periodic stack of amorphous Ti₀.₈Ca₀.₂O₁.₈ and GaN(0001), with two interfaces", "formula": "Ca8Ga120Ti32H18N120O81", "method": "Quenched from the melt with the learned potential PET-MAD, and partly relaxed in r²SCAN with the channel's inner planes held. The barriers use this stack's line-up, HSE06 edges for the channel, and dielectric-dependent PBE0 edges for the vibrating glass. The channel is two mirrored halves, whose backs are capped with hydrogen and face each other across a gap.", "check_against_measurements": {"summary": "Barriers for holes were compared with 18 photoemission values from three groups, mostly of simple oxides on GaN. A change of insulator within one group's values was 0.63 eV off, against 1.03 eV for predicting no change, but among the metal oxides alone it was hardly better than predicting no change. Barriers for electrons failed the same check (1.6 eV off, no better than no change), and oxynitrides, the interface's own dipole and the other properties are unchecked.", "properties": {"barrier for holes": {"bar": "missed, with an error in a change of 0.63 eV, where 0.5 was allowed and predicting no change gives 1.03", "least_change_taken_as_resolved": "0.65 eV"}}, "failed": {"barrier for electrons": "an error in a change of 1.63 eV, against a bar of 0.50 and 1.60 for predicting no change"}}, "known_limit": "Against 12 measured cases on GaN and SiC, ten of this method's conduction edges were within about 0.8 eV, as often high as low. MgO's was about 3 eV too low, and that of an oxide of Al and Ti 1.5 eV too high. So a change in the barrier for electrons between insulators was no better than predicting none.", "caveats": ["By our own rule, a cell is partly crystallised if its cations' strongest Bragg peak is over half a perfect crystal's. Glassy ones have 0.15 to 0.4 of it, and some lie between.", "The hybrid's gaps of these glasses can miss those of real films by about 2 eV either way. Silica's is 9.9 eV against a measured 8.9 (Afanas'ev and Stesmans, 2000), and MgO's barriers on GaN are 2.3 eV for holes and 0.1 for electrons, against a measured 1.2 and 2.8 (Supardan and colleagues, 2019)."], "against_photoemission": "This very pair wasn't compared. In the check's TiO₂ on GaN, the insulator's conduction edge over the channel's valence edge is 0.53 eV above one group's measured value, and the barrier for holes is 0.34 eV above one group's measured value. This design may miss by another amount.", "quench_ps": 13.8, "partly_crystallised": false, "strongest_bragg_peak_of_the_cations": 0.263, "barriers_ev": {"electrons": 1.211, "holes": 0.558}, "r2scan_gap_at_one_k_point_ev": 2.072, "largest_force_left_ev_angstrom": 0.078, "structure_from_learned_potential": {"lattice_angstrom": [[9.567, 5.524, 0.0], [-9.567, 5.524, 0.0], [0.0, 0.0, 45.716]], "sites_fractional": [["Ga", 0.0008, 0.4977, 0.6126], ["Ga", 0.1656, 0.8282, 0.613], ["Ga", 0.9966, 0.9961, 0.6127], ["Ga", 0.1678, 0.3319, 0.6148], ["Ga", 0.3321, 0.6635, 0.6138], ["Ga", 0.3321, 0.1634, 0.6127], ["Ga", 0.4986, 0.5, 0.6149], ["Ga", 0.6639, 0.8303, 0.6124], ["Ga", 0.4986, 0.9955, 0.6134], ["Ga", 0.6647, 0.3307, 0.6144], ["Ga", 0.8302, 0.6659, 0.6142], ["Ga", 0.8355, 0.1654, 0.6134], ["N", 0.1663, 0.6621, 0.5986], ["N", 0.3318, 0.9955, 0.5991], ["N", 0.1649, 0.1643, 0.6003], ["N", 0.3321, 0.4972, 0.5998], ["N", 0.4973, 0.8301, 0.5993], ["N", 0.4993, 0.3342, 0.6], ["N", 0.6636, 0.6643, 0.599], ["N", 0.83, 0.9974, 0.5987], ["N", 0.6671, 0.1642, 0.6], ["N", 0.8323, 0.4981, 0.6009], ["N", 0.9988, 0.8297, 0.5998], ["N", 0.0014, 0.3312, 0.5993], ["Ga", 0.167, 0.666, 0.5566], ["Ga", 0.3332, 0.9991, 0.5568], ["Ga", 0.1664, 0.1668, 0.5572], ["Ga", 0.3333, 0.4997, 0.5573], ["Ga", 0.4995, 0.8329, 0.5568], ["Ga", 0.5003, 0.3342, 0.5573], ["Ga", 0.6659, 0.6661, 0.5569], ["Ga", 0.8326, 0.9998, 0.5566], ["Ga", 0.6669, 0.1663, 0.5573], ["Ga", 0.8331, 0.4998, 0.5575], ["Ga", 0.9997, 0.8325, 0.5571], ["Ga", 0.0005, 0.3329, 0.557], ["N", 0.0, 0.5, 0.5429], ["N", 0.1667, 0.8333, 0.5429], ["N", 0.0, 0.0, 0.5429], ["N", 0.1667, 0.3333, 0.5429], ["N", 0.3333, 0.6667, 0.5429], ["N", 0.3333, 0.1667, 0.5429], ["N", 0.5, 0.5, 0.5429], ["N", 0.6667, 0.8333, 0.5429], ["N", 0.5, 0.0, 0.5429], ["N", 0.6667, 0.3333, 0.5429], ["N", 0.8333, 0.6667, 0.5429], ["N", 0.8333, 0.1667, 0.5429], ["Ga", 0.0, 0.5, 0.5001], ["Ga", 0.1667, 0.8333, 0.5001], ["Ga", 0.0, 0.0, 0.5001], ["Ga", 0.1667, 0.3333, 0.5001], ["Ga", 0.3333, 0.6667, 0.5001], ["Ga", 0.3333, 0.1667, 0.5001], ["Ga", 0.5, 0.5, 0.5001], ["Ga", 0.6667, 0.8333, 0.5001], ["Ga", 0.5, 0.0, 0.5001], ["Ga", 0.6667, 0.3333, 0.5001], ["Ga", 0.8333, 0.6667, 0.5001], ["Ga", 0.8333, 0.1667, 0.5001], ["N", 0.1667, 0.6667, 0.4861], ["N", 0.3333, 1.0, 0.4861], ["N", 0.1667, 0.1667, 0.4861], ["N", 0.3333, 0.5, 0.4861], ["N", 0.5, 0.8333, 0.4861], ["N", 0.5, 0.3333, 0.4861], ["N", 0.6667, 0.6667, 0.4861], ["N", 0.8333, 1.0, 0.4861], ["N", 0.6667, 0.1667, 0.4861], ["N", 0.8333, 0.5, 0.4861], ["N", 0.0, 0.8333, 0.4861], ["N", 1.0, 0.3333, 0.4861], ["Ga", 0.1667, 0.6667, 0.4433], ["Ga", 0.3333, 1.0, 0.4433], ["Ga", 0.1667, 0.1667, 0.4433], ["Ga", 0.3333, 0.5, 0.4433], ["Ga", 0.5, 0.8333, 0.4433], ["Ga", 0.5, 0.3333, 0.4433], ["Ga", 0.6667, 0.6667, 0.4433], ["Ga", 0.8333, 1.0, 0.4433], ["Ga", 0.6667, 0.1667, 0.4433], ["Ga", 0.8333, 0.5, 0.4433], ["Ga", 0.0, 0.8333, 0.4433], ["Ga", 1.0, 0.3333, 0.4433], ["N", 0.0, 0.5, 0.4293], ["N", 0.1667, 0.8333, 0.4293], ["N", 0.0, 0.0, 0.4293], ["N", 0.1667, 0.3333, 0.4293], ["N", 0.3333, 0.6667, 0.4293], ["N", 0.3333, 0.1667, 0.4293], ["N", 0.5, 0.5, 0.4293], ["N", 0.6667, 0.8333, 0.4293], ["N", 0.5, 0.0, 0.4293], ["N", 0.6667, 0.3333, 0.4293], ["N", 0.8333, 0.6667, 0.4293], ["N", 0.8333, 0.1667, 0.4293], ["Ga", 0.0, 0.5, 0.3865], ["Ga", 0.1667, 0.8333, 0.3865], ["Ga", 0.0, 0.0, 0.3865], ["Ga", 0.1667, 0.3333, 0.3865], ["Ga", 0.3333, 0.6667, 0.3865], ["Ga", 0.3333, 0.1667, 0.3865], ["Ga", 0.5, 0.5, 0.3865], ["Ga", 0.6667, 0.8333, 0.3865], ["Ga", 0.5, 0.0, 0.3865], ["Ga", 0.6667, 0.3333, 0.3865], ["Ga", 0.8333, 0.6667, 0.3865], ["Ga", 0.8333, 0.1667, 0.3865], ["N", 0.1667, 0.6667, 0.3725], ["N", 0.3333, 1.0, 0.3725], ["N", 0.1667, 0.1667, 0.3725], ["N", 0.3333, 0.5, 0.3725], ["N", 0.5, 0.8333, 0.3725], ["N", 0.5, 0.3333, 0.3725], ["N", 0.6667, 0.6667, 0.3725], ["N", 0.8333, 1.0, 0.3725], ["N", 0.6667, 0.1667, 0.3725], ["N", 0.8333, 0.5, 0.3725], ["N", 0.0, 0.8333, 0.3725], ["N", 1.0, 0.3333, 0.3725], ["H", 0.3333, 1.0, 0.3502], ["H", 0.1667, 0.1667, 0.3502], ["H", 0.3333, 0.5, 0.3502], ["H", 0.5, 0.8333, 0.3502], ["H", 0.6667, 0.6667, 0.3502], ["H", 0.6667, 0.1667, 0.3502], ["H", 0.8333, 0.5, 0.3502], ["H", 0.0, 0.8333, 0.3502], ["H", 1.0, 0.3333, 0.3502], ["Ga", 0.0101, 0.5057, 0.9991], ["Ga", 0.173, 0.8333, 0.0003], ["Ga", 0.0007, 0.002, 0.0008], ["Ga", 0.1733, 0.3397, 0.9974], ["Ga", 0.3418, 0.6683, 1.0], ["Ga", 0.3314, 0.1655, 0.0002], ["Ga", 0.5025, 0.5003, 0.0], ["Ga", 0.6731, 0.8424, 0.9973], ["Ga", 0.5053, 0.0087, 0.9978], ["Ga", 0.6687, 0.3315, 0.0078], ["Ga", 0.8364, 0.67, 0.0073], ["Ga", 0.8401, 0.1719, 0.0002], ["N", 0.1754, 0.67, 0.0144], ["N", 0.3378, 0.0025, 0.014], ["N", 0.1674, 0.1703, 0.0137], ["N", 0.3383, 0.4998, 0.015], ["N", 0.5073, 0.842, 0.0124], ["N", 0.5013, 0.3321, 0.0141], ["N", 0.6687, 0.6709, 0.0131], ["N", 0.837, 0.004, 0.0145], ["N", 0.6721, 0.1683, 0.0156], ["N", 0.8366, 0.5014, 0.0139], ["N", 0.0044, 0.8345, 0.0147], ["N", 0.0071, 0.3395, 0.0133], ["Ga", 0.1687, 0.6674, 0.0567], ["Ga", 0.3348, 0.0005, 0.0565], ["Ga", 0.1667, 0.1682, 0.0564], ["Ga", 0.3326, 0.4994, 0.0568], ["Ga", 0.501, 0.8348, 0.0557], ["Ga", 0.498, 0.3329, 0.0576], ["Ga", 0.6647, 0.6677, 0.0571], ["Ga", 0.8335, 0.0002, 0.0567], ["Ga", 0.6669, 0.1641, 0.0579], ["Ga", 0.8356, 0.5001, 0.0583], ["Ga", 0.0029, 0.8358, 0.0578], ["Ga", 0.0018, 0.334, 0.0561], ["N", 0.0, 0.5, 0.0708], ["N", 0.1667, 0.8333, 0.0708], ["N", 0.0, 0.0, 0.0708], ["N", 0.1667, 0.3333, 0.0708], ["N", 0.3333, 0.6667, 0.0708], ["N", 0.3333, 0.1667, 0.0708], ["N", 0.5, 0.5, 0.0708], ["N", 0.6667, 0.8333, 0.0708], ["N", 0.5, 0.0, 0.0708], ["N", 0.6667, 0.3333, 0.0708], ["N", 0.8333, 0.6667, 0.0708], ["N", 0.8333, 0.1667, 0.0708], ["Ga", 0.0, 0.5, 0.1136], ["Ga", 0.1667, 0.8333, 0.1136], ["Ga", 0.0, 0.0, 0.1136], ["Ga", 0.1667, 0.3333, 0.1136], ["Ga", 0.3333, 0.6667, 0.1136], ["Ga", 0.3333, 0.1667, 0.1136], ["Ga", 0.5, 0.5, 0.1136], ["Ga", 0.6667, 0.8333, 0.1136], ["Ga", 0.5, 0.0, 0.1136], ["Ga", 0.6667, 0.3333, 0.1136], ["Ga", 0.8333, 0.6667, 0.1136], ["Ga", 0.8333, 0.1667, 0.1136], ["N", 0.1667, 0.6667, 0.1276], ["N", 0.3333, 1.0, 0.1276], ["N", 0.1667, 0.1667, 0.1276], ["N", 0.3333, 0.5, 0.1276], ["N", 0.5, 0.8333, 0.1276], ["N", 0.5, 0.3333, 0.1276], ["N", 0.6667, 0.6667, 0.1276], ["N", 0.8333, 1.0, 0.1276], ["N", 0.6667, 0.1667, 0.1276], ["N", 0.8333, 0.5, 0.1276], ["N", 0.0, 0.8333, 0.1276], ["N", 1.0, 0.3333, 0.1276], ["Ga", 0.1667, 0.6667, 0.1704], ["Ga", 0.3333, 1.0, 0.1704], ["Ga", 0.1667, 0.1667, 0.1704], ["Ga", 0.3333, 0.5, 0.1704], ["Ga", 0.5, 0.8333, 0.1704], ["Ga", 0.5, 0.3333, 0.1704], ["Ga", 0.6667, 0.6667, 0.1704], ["Ga", 0.8333, 1.0, 0.1704], ["Ga", 0.6667, 0.1667, 0.1704], ["Ga", 0.8333, 0.5, 0.1704], ["Ga", 0.0, 0.8333, 0.1704], ["Ga", 1.0, 0.3333, 0.1704], ["N", 0.0, 0.5, 0.1844], ["N", 0.1667, 0.8333, 0.1844], ["N", 0.0, 0.0, 0.1844], ["N", 0.1667, 0.3333, 0.1844], ["N", 0.3333, 0.6667, 0.1844], ["N", 0.3333, 0.1667, 0.1844], ["N", 0.5, 0.5, 0.1844], ["N", 0.6667, 0.8333, 0.1844], ["N", 0.5, 0.0, 0.1844], ["N", 0.6667, 0.3333, 0.1844], ["N", 0.8333, 0.6667, 0.1844], ["N", 0.8333, 0.1667, 0.1844], ["Ga", 0.0, 0.5, 0.2272], ["Ga", 0.1667, 0.8333, 0.2272], ["Ga", 0.0, 0.0, 0.2272], ["Ga", 0.1667, 0.3333, 0.2272], ["Ga", 0.3333, 0.6667, 0.2272], ["Ga", 0.3333, 0.1667, 0.2272], ["Ga", 0.5, 0.5, 0.2272], ["Ga", 0.6667, 0.8333, 0.2272], ["Ga", 0.5, 0.0, 0.2272], ["Ga", 0.6667, 0.3333, 0.2272], ["Ga", 0.8333, 0.6667, 0.2272], ["Ga", 0.8333, 0.1667, 0.2272], ["N", 0.1667, 0.6667, 0.2412], ["N", 0.3333, 1.0, 0.2412], ["N", 0.1667, 0.1667, 0.2412], ["N", 0.3333, 0.5, 0.2412], ["N", 0.5, 0.8333, 0.2412], ["N", 0.5, 0.3333, 0.2412], ["N", 0.6667, 0.6667, 0.2412], ["N", 0.8333, 1.0, 0.2412], ["N", 0.6667, 0.1667, 0.2412], ["N", 0.8333, 0.5, 0.2412], ["N", 0.0, 0.8333, 0.2412], ["N", 1.0, 0.3333, 0.2412], ["H", 0.3333, 1.0, 0.2636], ["H", 0.1667, 0.1667, 0.2636], ["H", 0.3333, 0.5, 0.2636], ["H", 0.5, 0.8333, 0.2636], ["H", 0.6667, 0.6667, 0.2636], ["H", 0.6667, 0.1667, 0.2636], ["H", 0.8333, 0.5, 0.2636], ["H", 0.0, 0.8333, 0.2636], ["H", 1.0, 0.3333, 0.2636], ["O", 0.0405, 0.2497, 0.8637], ["O", 0.0172, 0.4835, 0.6534], ["Ti", 0.8003, 0.4124, 0.8824], ["O", 0.4756, 0.6452, 0.9088], ["O", 0.9383, 0.1073, 0.7048], ["Ti", 0.0108, 0.3428, 0.6753], ["Ti", 0.2646, 0.0989, 0.7246], ["O", 0.0555, 0.0191, 0.9091], ["O", 0.9545, 0.9737, 0.6516], ["O", 0.5372, 0.5142, 0.759], ["Ti", 0.8527, 0.9275, 0.9303], ["O", 0.408, 0.7721, 0.7565], ["O", 0.7559, 0.8734, 0.8492], ["O", 0.8328, 0.0622, 0.9119], ["Ti", 0.7953, 0.136, 0.7248], ["Ti", 0.4164, 0.5045, 0.8762], ["Ca", 0.9212, 0.4626, 0.7456], ["Ti", 0.488, 0.1516, 0.6699], ["O", 0.283, 0.0266, 0.9083], ["O", 0.3542, 0.3743, 0.7095], ["O", 0.1689, 0.4865, 0.6972], ["O", 0.3757, 0.6494, 0.9621], ["O", 0.0778, 0.8957, 0.7988], ["O", 0.5582, 0.9365, 0.9091], ["O", 0.3285, 0.8079, 0.6979], ["O", 0.5944, 0.6194, 0.858], ["Ti", 0.9439, 0.9635, 0.7315], ["O", 0.3869, 0.2139, 0.76], ["Ti", 0.3767, 0.508, 0.9419], ["O", 0.6457, 0.5247, 0.7051], ["O", 0.8715, 0.2367, 0.7588], ["O", 0.7924, 0.8332, 0.7003], ["Ti", 0.0793, 0.7926, 0.728], ["O", 0.9285, 0.7944, 0.743], ["Ti", 0.9942, 0.3297, 0.8371], ["O", 0.4903, 0.6725, 0.6986], ["O", 0.8605, 0.5445, 0.7886], ["O", 0.0186, 0.5547, 0.9615], ["O", 0.3341, 0.668, 0.6545], ["O", 0.3779, 0.3528, 0.8508], ["O", 0.4932, 0.9894, 0.6545], ["Ti", 0.8278, 0.9823, 0.6729], ["O", 0.3785, 0.0084, 0.7937], ["Ti", 0.7508, 0.0916, 0.7865], ["Ca", 0.5974, 0.7576, 0.7479], ["Ti", 0.1715, 0.9941, 0.9416], ["O", 0.3292, 0.3835, 0.9075], ["O", 0.2144, 0.8655, 0.8563], ["O", 0.7121, 0.6872, 0.8], ["O", 0.6584, 0.3644, 0.7534], ["Ti", 0.7851, 0.7271, 0.8701], ["O", 0.1973, 0.3648, 0.9574], ["O", 0.258, 0.7115, 0.9128], ["Ti", 0.6918, 0.5153, 0.7854], ["Ti", 0.4242, 0.7721, 0.8949], ["O", 0.7821, 0.6543, 0.6529], ["O", 0.6519, 0.9798, 0.6998], ["O", 0.4507, 0.1903, 0.7078], ["Ti", 0.0814, 0.6437, 0.9272], ["O", 0.316, 0.5859, 0.8651], ["O", 0.8188, 0.3027, 0.8561], ["O", 0.9593, 0.4946, 0.9047], ["O", 0.5419, 0.0737, 0.9597], ["Ti", 0.5207, 0.3945, 0.7295], ["Ti", 0.489, 0.8355, 0.6814], ["Ca", 0.0119, 0.6926, 0.8252], ["Ti", 0.3715, 0.9337, 0.8356], ["O", 0.6357, 0.2945, 0.6538], ["O", 0.8103, 0.9821, 0.7522], ["O", 0.4523, 0.1164, 0.8487], ["O", 0.5031, 0.4758, 0.9603], ["O", 0.6426, 0.9029, 0.7983], ["O", 0.9751, 0.8564, 0.8577], ["O", 0.6561, 0.1768, 0.8012], ["Ti", 0.6169, 0.7511, 0.8213], ["O", 0.117, 0.6908, 0.7566], ["O", 0.0685, 0.5271, 0.8411], ["O", 0.164, 0.4108, 0.8109], ["O", 0.1702, 0.846, 0.9605], ["O", 0.8283, 0.5809, 0.8641], ["O", 0.5709, 0.3778, 0.8105], ["Ti", 0.2508, 0.5859, 0.8268], ["O", 0.8732, 0.1717, 0.6535], ["O", 0.8333, 0.1855, 0.9611], ["O", 0.2131, 0.1637, 0.8111], ["O", 0.6547, 0.8356, 0.6535], ["Ca", 0.48, 0.2213, 0.9231], ["O", 0.0392, 0.7746, 0.9115], ["Ti", 0.2175, 0.0498, 0.7854], ["O", 0.1523, 0.7802, 0.6516], ["Ca", 0.3534, 0.3879, 0.7969], ["O", 0.2654, 0.7518, 0.8102], ["O", 0.7, 0.2366, 0.9121], ["O", 0.7841, 0.7694, 0.9075], ["Ca", 0.7109, 0.0513, 0.8671], ["O", 0.489, 0.5217, 0.6553], ["Ti", 0.3339, 0.4871, 0.683], ["Ti", 0.1184, 0.9098, 0.8851], ["O", 0.6127, 0.0861, 0.7492], ["O", 0.3079, 0.1487, 0.9601], ["O", 0.3431, 0.1435, 0.652], ["Ti", 0.2959, 0.8176, 0.7702], ["O", 0.1189, 0.0874, 0.7515], ["O", 0.4727, 0.8677, 0.8549], ["O", 0.7185, 0.8735, 0.9585], ["O", 0.0023, 0.9831, 0.9607], ["Ca", 0.0818, 0.2438, 0.9127], ["Ti", 0.6889, 0.0993, 0.9348], ["Ti", 0.5077, 0.3009, 0.8476], ["O", 0.1785, 0.3473, 0.6557], ["Ca", 0.9877, 0.0245, 0.8279], ["O", 0.1126, 0.9657, 0.7051], ["Ti", 0.6652, 0.6587, 0.6783], ["Ti", 0.1717, 0.6705, 0.6766], ["O", 0.2617, 0.9478, 0.7437], ["Ti", 0.5497, 0.1771, 0.7708], ["O", 0.4322, 0.6218, 0.8119], ["O", 0.8707, 0.303, 0.7045], ["O", 0.5991, 0.3622, 0.8821], ["O", 0.0286, 0.6479, 0.7032], ["O", 0.8823, 0.1537, 0.8155]]}, "structure_after_r2scan": {"lattice_angstrom": [[9.567, 5.524, 0.0], [-9.567, 5.524, 0.0], [0.0, 0.0, 45.716]], "sites_fractional": [["Ga", 0.999, 0.4977, 0.6126], ["Ga", 0.1642, 0.8284, 0.6131], ["Ga", 0.9954, 0.9958, 0.6129], ["Ga", 0.1663, 0.3321, 0.6147], ["Ga", 0.3302, 0.6634, 0.6136], ["Ga", 0.3305, 0.1631, 0.6125], ["Ga", 0.497, 0.5004, 0.6147], ["Ga", 0.6624, 0.8307, 0.6123], ["Ga", 0.4969, 0.9959, 0.6133], ["Ga", 0.6623, 0.3296, 0.6147], ["Ga", 0.8281, 0.6654, 0.6145], ["Ga", 0.8346, 0.1657, 0.6135], ["N", 0.1647, 0.6622, 0.5987], ["N", 0.3304, 0.9956, 0.5991], ["N", 0.1634, 0.1643, 0.6004], ["N", 0.3307, 0.4975, 0.5998], ["N", 0.4957, 0.8303, 0.5993], ["N", 0.4979, 0.334, 0.6001], ["N", 0.6624, 0.6646, 0.5991], ["N", 0.8293, 0.9977, 0.5988], ["N", 0.666, 0.1643, 0.6002], ["N", 0.8301, 0.4976, 0.6011], ["N", 0.997, 0.8293, 0.6], ["N", 0.0003, 0.3316, 0.5994], ["Ga", 0.1669, 0.6661, 0.5567], ["Ga", 0.333, 0.9991, 0.5568], ["Ga", 0.1662, 0.1668, 0.5573], ["Ga", 0.3331, 0.4997, 0.5573], ["Ga", 0.4993, 0.833, 0.5569], ["Ga", 0.5001, 0.3343, 0.5574], ["Ga", 0.6659, 0.6662, 0.5569], ["Ga", 0.8326, 0.9999, 0.5567], ["Ga", 0.6668, 0.1664, 0.5574], ["Ga", 0.8327, 0.4997, 0.5576], ["Ga", 0.9995, 0.8325, 0.5572], ["Ga", 0.0005, 0.333, 0.557], ["N", 0.0, 0.5, 0.5429], ["N", 0.1667, 0.8333, 0.5429], ["N", 0.0, 0.0, 0.5429], ["N", 0.1667, 0.3333, 0.5429], ["N", 0.3333, 0.6667, 0.5429], ["N", 0.3333, 0.1667, 0.5429], ["N", 0.5, 0.5, 0.5429], ["N", 0.6667, 0.8333, 0.5429], ["N", 0.5, 0.0, 0.5429], ["N", 0.6667, 0.3333, 0.5429], ["N", 0.8333, 0.6667, 0.5429], ["N", 0.8333, 0.1667, 0.5429], ["Ga", 0.0, 0.5, 0.5001], ["Ga", 0.1667, 0.8333, 0.5001], ["Ga", 0.0, 0.0, 0.5001], ["Ga", 0.1667, 0.3333, 0.5001], ["Ga", 0.3333, 0.6667, 0.5001], ["Ga", 0.3333, 0.1667, 0.5001], ["Ga", 0.5, 0.5, 0.5001], ["Ga", 0.6667, 0.8333, 0.5001], ["Ga", 0.5, 0.0, 0.5001], ["Ga", 0.6667, 0.3333, 0.5001], ["Ga", 0.8333, 0.6667, 0.5001], ["Ga", 0.8333, 0.1667, 0.5001], ["N", 0.1667, 0.6667, 0.4861], ["N", 0.3333, 1.0, 0.4861], ["N", 0.1667, 0.1667, 0.4861], ["N", 0.3333, 0.5, 0.4861], ["N", 0.5, 0.8333, 0.4861], ["N", 0.5, 0.3333, 0.4861], ["N", 0.6667, 0.6667, 0.4861], ["N", 0.8333, 1.0, 0.4861], ["N", 0.6667, 0.1667, 0.4861], ["N", 0.8333, 0.5, 0.4861], ["N", 0.0, 0.8333, 0.4861], ["N", 1.0, 0.3333, 0.4861], ["Ga", 0.1667, 0.6667, 0.4433], ["Ga", 0.3333, 1.0, 0.4433], ["Ga", 0.1667, 0.1667, 0.4433], ["Ga", 0.3333, 0.5, 0.4433], ["Ga", 0.5, 0.8333, 0.4433], ["Ga", 0.5, 0.3333, 0.4433], ["Ga", 0.6667, 0.6667, 0.4433], ["Ga", 0.8333, 1.0, 0.4433], ["Ga", 0.6667, 0.1667, 0.4433], ["Ga", 0.8333, 0.5, 0.4433], ["Ga", 0.0, 0.8333, 0.4433], ["Ga", 1.0, 0.3333, 0.4433], ["N", 0.0, 0.5, 0.4293], ["N", 0.1667, 0.8333, 0.4293], ["N", 0.0, 0.0, 0.4293], ["N", 0.1667, 0.3333, 0.4293], ["N", 0.3333, 0.6667, 0.4293], ["N", 0.3333, 0.1667, 0.4293], ["N", 0.5, 0.5, 0.4293], ["N", 0.6667, 0.8333, 0.4293], ["N", 0.5, 0.0, 0.4293], ["N", 0.6667, 0.3333, 0.4293], ["N", 0.8333, 0.6667, 0.4293], ["N", 0.8333, 0.1667, 0.4293], ["Ga", 0.0, 0.5, 0.3865], ["Ga", 0.1667, 0.8333, 0.3865], ["Ga", 0.0, 0.0, 0.3865], ["Ga", 0.1667, 0.3333, 0.3865], ["Ga", 0.3333, 0.6667, 0.3865], ["Ga", 0.3333, 0.1667, 0.3865], ["Ga", 0.5, 0.5, 0.3865], ["Ga", 0.6667, 0.8333, 0.3865], ["Ga", 0.5, 0.0, 0.3865], ["Ga", 0.6667, 0.3333, 0.3865], ["Ga", 0.8333, 0.6667, 0.3865], ["Ga", 0.8333, 0.1667, 0.3865], ["N", 0.1667, 0.6667, 0.3725], ["N", 0.3333, 1.0, 0.3725], ["N", 0.1667, 0.1667, 0.3725], ["N", 0.3333, 0.5, 0.3725], ["N", 0.5, 0.8333, 0.3725], ["N", 0.5, 0.3333, 0.3725], ["N", 0.6667, 0.6667, 0.3725], ["N", 0.8333, 1.0, 0.3725], ["N", 0.6667, 0.1667, 0.3725], ["N", 0.8333, 0.5, 0.3725], ["N", 0.0, 0.8333, 0.3725], ["N", 1.0, 0.3333, 0.3725], ["H", 0.3333, 1.0, 0.3502], ["H", 0.1667, 0.1667, 0.3502], ["H", 0.3333, 0.5, 0.3502], ["H", 0.5, 0.8333, 0.3502], ["H", 0.6667, 0.6667, 0.3502], ["H", 0.6667, 0.1667, 0.3502], ["H", 0.8333, 0.5, 0.3502], ["H", 0.0, 0.8333, 0.3502], ["H", 1.0, 0.3333, 0.3502], ["Ga", 0.0076, 0.5062, 0.9989], ["Ga", 0.1713, 0.8339, 0.0001], ["Ga", 0.9987, 0.0014, 0.0008], ["Ga", 0.1709, 0.3393, 0.9978], ["Ga", 0.3388, 0.6681, 0.9997], ["Ga", 0.3304, 0.1653, 0.9993], ["Ga", 0.5004, 0.5012, 0.9997], ["Ga", 0.6721, 0.8429, 0.9974], ["Ga", 0.5044, 0.0081, 0.9979], ["Ga", 0.6674, 0.3313, 0.0071], ["Ga", 0.8364, 0.6701, 0.0065], ["Ga", 0.8399, 0.1724, 0.9994], ["N", 0.1728, 0.6702, 0.0143], ["N", 0.3373, 0.0031, 0.0139], ["N", 0.1667, 0.1696, 0.0136], ["N", 0.337, 0.5007, 0.0151], ["N", 0.5053, 0.8407, 0.0125], ["N", 0.5001, 0.3326, 0.0136], ["N", 0.6685, 0.6713, 0.0129], ["N", 0.8358, 0.0045, 0.0146], ["N", 0.6721, 0.1688, 0.0152], ["N", 0.8347, 0.5012, 0.0143], ["N", 0.0034, 0.8348, 0.0149], ["N", 0.0051, 0.3401, 0.0134], ["Ga", 0.1683, 0.6674, 0.0565], ["Ga", 0.3346, 0.0006, 0.0563], ["Ga", 0.1667, 0.1681, 0.0562], ["Ga", 0.3324, 0.4996, 0.0567], ["Ga", 0.5006, 0.8345, 0.0555], ["Ga", 0.4977, 0.3328, 0.0571], ["Ga", 0.6649, 0.6679, 0.0568], ["Ga", 0.8334, 0.0005, 0.0566], ["Ga", 0.6672, 0.1643, 0.0575], ["Ga", 0.8352, 0.5001, 0.0581], ["Ga", 0.0025, 0.8356, 0.0576], ["Ga", 0.0013, 0.334, 0.056], ["N", 0.0, 0.5, 0.0708], ["N", 0.1667, 0.8333, 0.0708], ["N", 0.0, 0.0, 0.0708], ["N", 0.1667, 0.3333, 0.0708], ["N", 0.3333, 0.6667, 0.0708], ["N", 0.3333, 0.1667, 0.0708], ["N", 0.5, 0.5, 0.0708], ["N", 0.6667, 0.8333, 0.0708], ["N", 0.5, 0.0, 0.0708], ["N", 0.6667, 0.3333, 0.0708], ["N", 0.8333, 0.6667, 0.0708], ["N", 0.8333, 0.1667, 0.0708], ["Ga", 0.0, 0.5, 0.1136], ["Ga", 0.1667, 0.8333, 0.1136], ["Ga", 0.0, 0.0, 0.1136], ["Ga", 0.1667, 0.3333, 0.1136], ["Ga", 0.3333, 0.6667, 0.1136], ["Ga", 0.3333, 0.1667, 0.1136], ["Ga", 0.5, 0.5, 0.1136], ["Ga", 0.6667, 0.8333, 0.1136], ["Ga", 0.5, 0.0, 0.1136], ["Ga", 0.6667, 0.3333, 0.1136], ["Ga", 0.8333, 0.6667, 0.1136], ["Ga", 0.8333, 0.1667, 0.1136], ["N", 0.1667, 0.6667, 0.1276], ["N", 0.3333, 1.0, 0.1276], ["N", 0.1667, 0.1667, 0.1276], ["N", 0.3333, 0.5, 0.1276], ["N", 0.5, 0.8333, 0.1276], ["N", 0.5, 0.3333, 0.1276], ["N", 0.6667, 0.6667, 0.1276], ["N", 0.8333, 1.0, 0.1276], ["N", 0.6667, 0.1667, 0.1276], ["N", 0.8333, 0.5, 0.1276], ["N", 0.0, 0.8333, 0.1276], ["N", 1.0, 0.3333, 0.1276], ["Ga", 0.1667, 0.6667, 0.1704], ["Ga", 0.3333, 1.0, 0.1704], ["Ga", 0.1667, 0.1667, 0.1704], ["Ga", 0.3333, 0.5, 0.1704], ["Ga", 0.5, 0.8333, 0.1704], ["Ga", 0.5, 0.3333, 0.1704], ["Ga", 0.6667, 0.6667, 0.1704], ["Ga", 0.8333, 1.0, 0.1704], ["Ga", 0.6667, 0.1667, 0.1704], ["Ga", 0.8333, 0.5, 0.1704], ["Ga", 0.0, 0.8333, 0.1704], ["Ga", 1.0, 0.3333, 0.1704], ["N", 0.0, 0.5, 0.1844], ["N", 0.1667, 0.8333, 0.1844], ["N", 0.0, 0.0, 0.1844], ["N", 0.1667, 0.3333, 0.1844], ["N", 0.3333, 0.6667, 0.1844], ["N", 0.3333, 0.1667, 0.1844], ["N", 0.5, 0.5, 0.1844], ["N", 0.6667, 0.8333, 0.1844], ["N", 0.5, 0.0, 0.1844], ["N", 0.6667, 0.3333, 0.1844], ["N", 0.8333, 0.6667, 0.1844], ["N", 0.8333, 0.1667, 0.1844], ["Ga", 0.0, 0.5, 0.2272], ["Ga", 0.1667, 0.8333, 0.2272], ["Ga", 0.0, 0.0, 0.2272], ["Ga", 0.1667, 0.3333, 0.2272], ["Ga", 0.3333, 0.6667, 0.2272], ["Ga", 0.3333, 0.1667, 0.2272], ["Ga", 0.5, 0.5, 0.2272], ["Ga", 0.6667, 0.8333, 0.2272], ["Ga", 0.5, 0.0, 0.2272], ["Ga", 0.6667, 0.3333, 0.2272], ["Ga", 0.8333, 0.6667, 0.2272], ["Ga", 0.8333, 0.1667, 0.2272], ["N", 0.1667, 0.6667, 0.2412], ["N", 0.3333, 1.0, 0.2412], ["N", 0.1667, 0.1667, 0.2412], ["N", 0.3333, 0.5, 0.2412], ["N", 0.5, 0.8333, 0.2412], ["N", 0.5, 0.3333, 0.2412], ["N", 0.6667, 0.6667, 0.2412], ["N", 0.8333, 1.0, 0.2412], ["N", 0.6667, 0.1667, 0.2412], ["N", 0.8333, 0.5, 0.2412], ["N", 0.0, 0.8333, 0.2412], ["N", 1.0, 0.3333, 0.2412], ["H", 0.3333, 1.0, 0.2636], ["H", 0.1667, 0.1667, 0.2636], ["H", 0.3333, 0.5, 0.2636], ["H", 0.5, 0.8333, 0.2636], ["H", 0.6667, 0.6667, 0.2636], ["H", 0.6667, 0.1667, 0.2636], ["H", 0.8333, 0.5, 0.2636], ["H", 0.0, 0.8333, 0.2636], ["H", 1.0, 0.3333, 0.2636], ["O", 0.017, 0.2442, 0.865], ["O", 0.013, 0.485, 0.6533], ["Ti", 0.7862, 0.4047, 0.8815], ["O", 0.461, 0.6421, 0.9084], ["O", 0.9308, 0.1008, 0.7054], ["Ti", 0.0081, 0.3456, 0.6753], ["Ti", 0.2528, 0.0862, 0.7251], ["O", 0.0412, 0.0105, 0.9097], ["O", 0.9543, 0.9758, 0.6518], ["O", 0.5219, 0.5055, 0.7592], ["Ti", 0.843, 0.9173, 0.9301], ["O", 0.3874, 0.757, 0.7574], ["O", 0.7333, 0.8604, 0.85], ["O", 0.82, 0.0473, 0.9109], ["Ti", 0.7886, 0.1294, 0.7249], ["Ti", 0.3951, 0.4988, 0.8764], ["Ca", 0.9053, 0.4547, 0.7458], ["Ti", 0.4816, 0.1491, 0.6701], ["O", 0.2646, 0.0115, 0.9081], ["O", 0.3491, 0.3783, 0.7089], ["O", 0.1668, 0.4901, 0.6968], ["O", 0.3526, 0.6467, 0.9612], ["O", 0.0564, 0.8886, 0.7991], ["O", 0.5436, 0.9313, 0.9097], ["O", 0.326, 0.807, 0.6977], ["O", 0.5761, 0.6051, 0.8588], ["Ti", 0.9285, 0.9522, 0.7312], ["O", 0.3672, 0.2002, 0.7603], ["Ti", 0.3622, 0.5074, 0.9418], ["O", 0.6387, 0.5236, 0.7056], ["O", 0.8554, 0.2296, 0.7596], ["O", 0.7861, 0.8314, 0.6997], ["Ti", 0.0635, 0.7836, 0.7284], ["O", 0.9105, 0.782, 0.7431], ["Ti", 0.976, 0.3211, 0.8368], ["O", 0.4883, 0.6751, 0.6983], ["O", 0.8411, 0.5313, 0.7888], ["O", 1.0, 0.5525, 0.9617], ["O", 0.3302, 0.6668, 0.6543], ["O", 0.3593, 0.3428, 0.8525], ["O", 0.488, 0.9889, 0.6543], ["Ti", 0.8258, 0.9835, 0.6724], ["O", 0.357, 0.9975, 0.7941], ["Ti", 0.7328, 0.0817, 0.7862], ["Ca", 0.5792, 0.7476, 0.7483], ["Ti", 0.1637, 0.9936, 0.942], ["O", 0.3011, 0.3838, 0.9077], ["O", 0.1939, 0.8577, 0.8564], ["O", 0.6942, 0.6739, 0.801], ["O", 0.6391, 0.3527, 0.7539], ["Ti", 0.7645, 0.7158, 0.8707], ["O", 0.1872, 0.3602, 0.9582], ["O", 0.2419, 0.7078, 0.9122], ["Ti", 0.6722, 0.5024, 0.7857], ["Ti", 0.4092, 0.7692, 0.8948], ["O", 0.7796, 0.6547, 0.6531], ["O", 0.6474, 0.9829, 0.6993], ["O", 0.4373, 0.1866, 0.708], ["Ti", 0.0633, 0.6299, 0.9261], ["O", 0.2978, 0.5832, 0.8652], ["O", 0.7966, 0.2968, 0.8541], ["O", 0.9478, 0.4797, 0.9042], ["O", 0.5434, 0.0719, 0.96], ["Ti", 0.509, 0.3911, 0.7286], ["Ti", 0.4856, 0.8361, 0.6809], ["Ca", 0.9921, 0.6845, 0.8243], ["Ti", 0.3519, 0.928, 0.8357], ["O", 0.6293, 0.2916, 0.6541], ["O", 0.7947, 0.9754, 0.7516], ["O", 0.4299, 0.1104, 0.8494], ["O", 0.494, 0.4844, 0.9601], ["O", 0.6281, 0.8898, 0.7976], ["O", 0.9538, 0.8465, 0.8583], ["O", 0.6333, 0.1604, 0.8016], ["Ti", 0.5995, 0.741, 0.8212], ["O", 0.0977, 0.6816, 0.7581], ["O", 0.0487, 0.5186, 0.8407], ["O", 0.1448, 0.4003, 0.8114], ["O", 0.1643, 0.849, 0.9608], ["O", 0.8108, 0.5709, 0.8642], ["O", 0.5515, 0.3679, 0.8115], ["Ti", 0.2309, 0.5773, 0.8269], ["O", 0.8707, 0.1724, 0.6536], ["O", 0.8386, 0.1813, 0.9601], ["O", 0.1921, 0.1567, 0.8114], ["O", 0.6522, 0.8374, 0.6532], ["Ca", 0.475, 0.1845, 0.9217], ["O", 0.0159, 0.7566, 0.9115], ["Ti", 0.1983, 0.0433, 0.7859], ["O", 0.1512, 0.783, 0.6518], ["Ca", 0.3359, 0.3794, 0.7972], ["O", 0.2475, 0.7441, 0.811], ["O", 0.6983, 0.2195, 0.9109], ["O", 0.7668, 0.7562, 0.9086], ["Ca", 0.6972, 0.0475, 0.8666], ["O", 0.4866, 0.5233, 0.655], ["Ti", 0.3302, 0.4902, 0.6821], ["Ti", 0.0959, 0.8956, 0.8858], ["O", 0.5982, 0.0771, 0.7494], ["O", 0.3079, 0.1478, 0.9593], ["O", 0.3388, 0.1422, 0.652], ["Ti", 0.2774, 0.8069, 0.7707], ["O", 0.1041, 0.0759, 0.7515], ["O", 0.456, 0.8662, 0.8554], ["O", 0.7082, 0.8754, 0.9584], ["O", 0.9925, 0.9771, 0.9611], ["Ca", 0.0604, 0.2409, 0.9141], ["Ti", 0.6884, 0.0874, 0.9348], ["Ti", 0.4919, 0.2959, 0.8491], ["O", 0.1751, 0.3492, 0.6555], ["Ca", 0.9676, 0.0127, 0.8276], ["O", 0.0969, 0.9545, 0.7056], ["Ti", 0.6609, 0.6578, 0.6782], ["Ti", 0.1685, 0.6713, 0.6766], ["O", 0.2499, 0.9354, 0.7432], ["Ti", 0.5313, 0.1652, 0.7707], ["O", 0.4137, 0.6106, 0.8129], ["O", 0.8719, 0.3014, 0.7051], ["O", 0.5861, 0.3477, 0.8839], ["O", 0.0235, 0.6443, 0.7031], ["O", 0.8618, 0.143, 0.8162]]}, "definitions": "The barrier for holes is the channel's valence edge less the insulator's, and that for electrons is the insulator's conduction edge less the channel's. By our own rule, the glass's valence edge passes over one filled level for every 20 anions, which in oxides usually puts it 0.2 to 0.7 eV under the highest, and with nitrogen can put it further. Its conduction edge passes over up to as many empty levels that are spread over fewer than ten atoms.", "run_times": ["r²SCAN and HSE06 on the channel's crystal (4 atoms): 11 s on 16 vCPUs (Intel Xeon).", "melt, quench and vibrations of the glass with PET-MAD, 6 runs (112 atoms): 832 to 1,968 s each on 4 vCPUs (AMD EPYC, Intel Xeon).", "r²SCAN relaxation of the glass in the DFT code, 6 runs (112 atoms): 443 to 1,408 s each on 16 vCPUs (Intel Xeon).", "levels of the glass in the DFT code, once with HSE06 and twice with dielectric-dependent PBE0, 6 runs (112 atoms): 625 to 1,072 s each on 16 vCPUs (Intel Xeon).", "melt and quench of the insulator on the channel with PET-MAD, 10 runs (289 atoms): 631 to 1,719 s each on 16 vCPUs (AMD EPYC, Intel Xeon).", "r²SCAN relaxation of the stack in the DFT code, 10 runs (379 atoms): 411 to 1,084 s each on 16 vCPUs (Intel Xeon)."]}